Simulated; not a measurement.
{"formula": "Sr2CrSbO6", "space_group": "P2_1/c", "property": "effective masses", "method": {"name": "r²SCAN+U without spin–orbit coupling or phonons, as the bare bands' conductivity masses, averaged over each edge's carriers at 300 K", "program": "The DFT code and BoltzTraP2 26.3.1"}, "notes": ["A carrier's mass is the harmonic mean over directions.", "The distance to the next band is the least at one k-point, among the states within 0.1 eV of the edge.", "The masses are averaged over magnetic domains.", "The moments are held in their order, which a real crystal may have lost at 300 K. Another order, even of nearly the same energy, can halve or double a heavy mass.", "These masses can depend strongly on the U, and with the same U two codes differed by a quarter in one of our tests. Real carriers in such a crystal may hop as small polarons, which are left out.", "The remaining notes are on the crystal's structure and ground state.", "In our tests on oxides, the gap in r²SCAN with a U missed measured ones by 0.5 eV on average, and was about as often too wide as too narrow.", "r²SCAN+U can choose the wrong magnetic order, or give one to a crystal that really has none."], "caution": "Some of these results are doubtful; see the notes after them.", "values": {"electron_mass_mₑ": 0.74, "electron_masses_by_direction_mₑ": {"at 7° from the normal to the ab plane": 0.69, "along b": 0.76, "at 7° from a": 0.77}, "electron_density_of_states_mass_mₑ": 0.74, "effective_density_of_conduction_states_at_300_K_per_cm3": 1.6e+19, "distance_to_the_next_conduction_band_of_its_spin_eV": 0.13, "hole_mass_mₑ": 3.6, "hole_masses_by_direction_mₑ": {"at 4° from the normal to the ab plane": 2.4, "at 4° from a": 4.7, "along b": 4.7}, "hole_density_of_states_mass_mₑ": 4.3, "effective_density_of_valence_states_at_300_K_per_cm3": 2.2e+20, "distance_to_the_next_valence_band_of_its_spin_eV": 0.14}, "structure": {"cell": {"a": 5.603, "b": 5.566, "c": 9.648, "beta": 125.49}, "sites": [["Sr", "4e", 0.2474, 0.0057, 0.7497], ["Cr", "2a", 0, 0, 0], ["Sb", "2d", 0.5, 0, 0.5], ["O", "4e", 0.2167, 0.2401, 0.4737], ["O", "4e", 0.2342, 0.7422, 0.4738], ["O", "4e", 0.3016, 0.0017, 0.2514]], "relaxed_in": "r²SCAN+U (U = 1 eV on Cr)", "starting_structure": "a calculated one from the Open Quantum Materials Database"}, "ground_state": {"method": "r²SCAN+U", "program": "dft", "energy_above_hull_meV_per_atom": 0, "magnetic_order": "antiferromagnetic"}, "notes_on_the_results": {"notes": ["The magnetic cell is twice as large as the crystal's primitive cell. That folds the bands, so the next band can be the same one, brought from another wavevector.", "The remaining notes are on the crystal's structure and ground state.", "In its magnetic order, a distortion strains the crystal by up to 0.2% and shifts atoms by up to 0.05 Å, which is averaged out in the structure that is given."], "on_the_method": {"known_error": "We have no test on magnets or on bands as narrow as its holes', whose masses depend strongly on the functional and the U, and whose real carriers often hop as small polarons."}}, "run_times": {"this_property": ["r²SCAN+U single point with band energies, 5 runs (40 atoms, 96 k-points, spin-polarised): from 93 s (bands at 56 k-points) to 4.0 min (bands at 289 k-points) on 16 vCPUs (AMD EPYC), summing to 15 min.", "BoltzTraP2, band interpolation and Boltzmann transport (40 atoms, 18 bands, 578 irreducible k-points): 8 s on 4 vCPUs (AMD EPYC).", "Together these used 3.9 vCPU-hours."]}}